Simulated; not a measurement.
{"formula": "Mg2TiO4", "space_group": "Imma", "property": "spin–orbit splittings at the band edges", "method": {"name": "r²SCAN with spin–orbit coupling", "program": "dft", "known_error": "In our tests on 11 semiconductors with no atom heavier than tellurium, r²SCAN's split-off energies were typically 5% under the measured ones (in Carrier and Wei, arXiv:cond-mat/0403409), while its gaps are usually too narrow, and its spin splittings have had only one test against measurement (Sakano et al., arXiv:1205.3005)."}, "notes": ["The bands, and so the gap, were made self-consistent with spin–orbit coupling, with no atom moved.", "The crystal has an inversion, which with time reversal keeps every level twofold, so no band's spins are split.", "Coordinates of k are in the reciprocal axes of the conventional cell.", "The remaining notes are on the crystal's structure and ground state.", "In a wide-gap oxide of Ti, V, Nb, Ta, Mo or W, the gap in r²SCAN is typically 0 to 15% below the measured edge of absorption, by our tests."], "caution": "The crystal's structure or ground state is in some doubt; see the notes after the results.", "structure": {"cell": {"a": 5.932, "b": 5.97, "c": 8.461}, "sites": [["Mg", "4c", 0.25, 0.25, 0.25], ["Mg", "4e", 0, 0.25, 0.636], ["Ti", "4a", 0, 0, 0], ["O", "8h", 0, 0.0147, 0.2272], ["O", "8i", 0.2247, 0.25, 0.0021]], "relaxed_in": "r²SCAN", "starting_structure": "a calculated one from the Materials Project"}, "values": {"r²SCAN_gap_without_the_coupling_eV": 3.13, "r²SCAN_gap_with_the_coupling_eV": 3.13, "valence_top_at": "near k = (0, 0.42, 0)", "conduction_bottom_at": "Γ", "valence_spin_splitting_meV": 0, "valence_spin_splitting_coefficient_α_eV_Å": 0, "conduction_spin_splitting_meV": 0, "conduction_spin_splitting_coefficient_α_eV_Å": 0}, "ground_state": {"method": "r²SCAN", "program": "dft", "energy_above_hull_meV_per_atom": 26, "magnetic_order": "none"}, "notes_on_the_results": {"notes": ["Without the coupling, neither edge is a threefold level that lies clear of the other bands, so no split-off energy is given.", "The remaining notes are on the crystal's structure and ground state.", "Another structure of this formula, one from the Materials Project in space group P4_122, lies 21 meV per atom below the crystal."]}, "run_times": {"this_property": ["r²SCAN+SOC single point with band energies (14 atoms, 4×4×4 k-mesh, with a search for the band edges over many further k-points): 7 s on 16 vCPUs (AMD EPYC)."]}}